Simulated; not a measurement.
{"formula": "BiSc4TeSe2", "space_group": "P2/m", "property": "orbital make-up of the electronic states", "method": {"name": "r²SCAN, with Löwdin's projections of the states", "program": "our DFT code", "known_error": "In our tests on 61 crystals, our DFT code and VASP agreed within 0.05 eV on a centre and 1 point on a share nine times in ten, but another choice of orbitals often changes a share by 10 to 60% of itself, and typically moves a centre by 0.1 eV, or by 0.3 for an early metal's d and 0.7 for a metal's p."}, "notes": ["Our DFT code projects the states on free atoms' orbitals, made orthogonal by Löwdin's method, and our own script averages over energy, so counts and shares are approximate.", "A shell's centre is the mean energy of the middle 80% of its filled states, over all its element's atoms, and its marks are the means around their 10% and 90% points. Its count includes its share of the bonds, so a formally empty shell has one too.", "Energies are from the Fermi level, and states are counted down to −17 eV. A shell may have gaps between its marks, so its centre is a mean and needn't be a level. Weight in a distant band can pull a mark far out, and the centre too.", "Densities of states are of both spins, and are converged to about 5%, except beside narrow peaks and in dips. Those at the Fermi level are averaged over about 0.1 eV, so beside a steep edge they take in its tail.", "The rest of the states lies in shells that aren't named, such as most elements' outer s, or in no orbital, as between the atoms. Most metals' empty p shells aren't projected on, so their neighbours' counts and shares take in part of that weight.", "The d shell of Sc is wide enough to take in part of the neighbours' states, so its weight in the filled states and at the Fermi level can be too high.", "These states are calculated without spin–orbit coupling, which would split Bi 6p, Se 4p and Te 5p."], "structure": {"cell": {"a": 6.944, "b": 4.006, "c": 7.049, "beta": 109.16}, "sites": [["Bi", "1a", 0, 0, 0], ["Sc", "2m", 0.2356, 0, 0.7166], ["Sc", "2n", 0.2567, 0.5, 0.2796], ["Te", "1e", 0.5, 0.5, 0], ["Se", "1f", 0, 0.5, 0.5], ["Se", "1g", 0.5, 0, 0.5]], "relaxed_in": "r²SCAN", "starting_structure": "a calculated one from the Alexandria database"}, "values": {"filled_shells": {"Bi 6s": {"electrons_per_atom": 1.7, "centre_eV": -11.44, "lower_mark_eV": -11.8, "upper_mark_eV": -10.4}, "Bi 6p": {"electrons_per_atom": 4.0, "centre_eV": -2.79, "lower_mark_eV": -5.2, "upper_mark_eV": -1.5}, "Sc 3d": {"electrons_per_atom": 1.9, "centre_eV": -2.81, "lower_mark_eV": -7.9, "upper_mark_eV": -0.2}, "Te 5s": {"electrons_per_atom": 1.7, "centre_eV": -12.59, "lower_mark_eV": -12.9, "upper_mark_eV": -11.5}, "Te 5p": {"electrons_per_atom": 4.7, "centre_eV": -4.17, "lower_mark_eV": -5.8, "upper_mark_eV": -2.6}, "Se 4p": {"electrons_per_atom": 4.7, "centre_eV": -5.32, "lower_mark_eV": -6.4, "upper_mark_eV": -4.0}}, "states_at_the_fermi_level_per_eV_per_atom": 0.52, "mean_states_per_eV_per_atom_in_ranges_from_the_fermi_level": {"−1.5 to 0 eV": 0.3, "−0.3 to 0 eV": 0.46, "0 to 0.3 eV": 0.59, "0 to 1.5 eV": 1.26}, "shares_at_the_fermi_level_percent": {"Sc 3d": 87, "Bi 6p": 3, "Se 4p": 2, "Te 5p": 2, "the rest": 7}, "states_at_the_fermi_level_per_eV_per_atom_of_its_element": {"Bi 6s": 0.005, "Bi 6p": 0.11, "Sc 3d": 0.9, "Te 5s": 0.005, "Te 5p": 0.063, "Se 4p": 0.037}}, "ground_state": {"method": "r²SCAN", "program": "our DFT code", "energy_above_hull_meV_per_atom": 56, "magnetic_order": "none"}, "notes_on_the_results": {"notes": ["Within 1.5 eV of the Fermi level the density of states, per eV and atom and averaged over about 0.1 eV, is highest (2.85) at the upper end of that range. Within 1.5 eV of the Fermi level it is lowest (0.13) at −1.05 eV."]}, "run_times": {"this_property": ["Our DFT code, r²SCAN single point with density of states (8 atoms, 324 k-points, 1,600-point k-mesh for the density of states): 35 s on 16 vCPUs (AMD EPYC)."]}}